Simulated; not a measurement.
{"formula": "La4GeP2", "space_group": "Cmcm", "property": "relaxed structure and formation energy", "method": {"name": "r²SCAN+rVV10", "program": "dft", "known_error": "On compounds with a large volume per atom in our tests, it missed measured formation enthalpies by 0.06 eV per atom and volumes by 1.7% on average. Its competing phases and elements may have used any of our builds. Put on one zero, their energies agreed within 0.13 meV per atom in nine of ten, but about one magnetic run in fifty ended in another state."}, "notes": ["A learned potential took the relaxation's first steps, and DFT finished it. No distortion of lower symmetry was looked for, except any that an order of spins or orbitals brings, so the crystal may be unstable against one.", "The states at the Fermi level are averaged over about 0.1 eV.", "A label such as La1 counts that element's sites, in the structure's order.", "The formation energy is relative to double hcp La, diamond Ge and black P (measured enthalpies usually start from red P or else from white P, which lies higher).", "Our list of phases has no other structure of this formula, so none was compared."], "structure": {"cell": {"a": 4.279, "b": 13.794, "c": 14.202}, "sites": [["La", "4a", 0, 0, 0], ["La", "4c", 0, 0.4496, 0.25], ["La", "8f", 0, 0.2738, 0.6229], ["Ge", "4c", 0, 0.1073, 0.25], ["P", "8f", 0, 0.3625, 0.0609]], "relaxed_in": "r²SCAN+rVV10", "before_relaxation": {"source": "a calculated one from the Alexandria database", "space_group": "Cmcm", "cell": {"a": 4.288, "b": 13.795, "c": 14.214}, "sites": [["La", "4a", 0, 0, 0], ["La", "4c", 0, 0.4506, 0.25], ["La", "8f", 0, 0.2741, 0.6215], ["Ge", "4c", 0, 0.1071, 0.25], ["P", "8f", 0, 0.3623, 0.062]]}}, "values": {"formation_energy_eV_per_atom": -1.341, "energy_above_hull_meV_per_atom": 36, "cohesive_energy_eV_per_atom": 5.35, "band_gap_eV": 0.0, "states_at_fermi_level_per_eV_per_atom": 0.54, "unenhanced_sommerfeld_coefficient_mJ_per_K2_per_mol_of_atoms": 1.27, "density_g_per_cm3": 5.47, "volume_Å3_per_atom": 29.94, "magnetic_order": "antiferromagnetic", "kind_of_order_is_decided_in_this_method": true, "net_moment_μB_per_formula_unit": 0.0, "dimensions_of_bonding": 3, "is_polar": false, "nearest_neighbours_Å": {"La–P": 2.88, "La–Ge": 3.05}, "neighbours": {"La1": "4 P at 2.99 Å and 2 Ge at 3.85 Å [LaP₄ square]", "La2": "2 P at 2.94 Å and 2 Ge at 3.05 Å [LaP₂Ge₂, with angles of 89, 107 and 132°]", "La3": "3 P (1 at 2.88 and 2 at 2.98 Å), 2 Ge at 3.24 Å and 1 La at 3.61 Å", "Ge": "8 La (2 at 3.05, 4 at 3.24 and 2 at 3.85 Å)", "P": "6 La at 2.88 to 2.99 Å [PLa₆ octahedron]"}, "lowest_mixture_of_other_formulas": [{"formula": "La7GeP5", "space_group": "Cmcm", "share_of_atoms": 0.743, "formation_energy_eV_per_atom": -1.586, "structure_is_from": "Alexandria"}, {"formula": "La7Ge3", "space_group": "P6_3mc", "share_of_atoms": 0.191, "formation_energy_eV_per_atom": -0.698, "structure_is_from": "Alexandria"}, {"formula": "La4Ge3", "space_group": "I-43d", "share_of_atoms": 0.067, "formation_energy_eV_per_atom": -0.979, "structure_is_by_analogy": true}], "energy_above_that_mixture_meV_per_atom": 36}, "notes_on_the_results": {"notes": ["The hull is built from a list of measured and predicted phases of these elements, in the same method. Most of those were relaxed by a learned potential and then loosely by DFT, which in a few left the potential's cell as it was. Unlike the crystal, the competing phases and elements weren't searched for opposed orders of spins that no one atom holds, which could lower some of them.", "Through its 4 P, La1 shares edges with 4 La, and corners with 12 La (La–P–La 90 to 180°). Through its 2 P, La2 shares corners with 10 La (La–P–La 89 to 179°). Through its 3 P, La3 shares edges with 3 La, and corners with 9 La (La–P–La 89 to 180°). That count leaves out Ge.", "The relaxed crystal is itself among the listed phases, one from Alexandria.", "Each spin is spread over several atoms or lies between them. The spin density's absolute value adds up to 0.84 μB per formula unit, and the moments within atomic spheres, without their signs, to 0.19. The state that counts as parallel spins has a net moment of 0.80 μB per formula unit. DFT often gives a metal weak moments that the real one lacks, so this one's may not be real."]}, "run_times": {"relaxation_and_ground_state": ["The learned potential PET-MAD, first guess at the structure, which DFT may not use (14 atoms): 10 s on 4 vCPUs (Intel Xeon).", "r²SCAN+rVV10 single point (14 atoms, 24 k-points, spin-polarised): 34 s on 4 vCPUs (AMD EPYC).", "r²SCAN+rVV10 single point, 12 runs: from 10 s (14 atoms, 108 k-points, light settings) to 39 s (14 atoms, 240 k-points, spin-polarised) on 16 vCPUs (AMD EPYC), summing to 4.4 min.", "r²SCAN+rVV10 relaxation, 2 runs (14 atoms, 96 k-points): 27 s (6 steps) and 50 s (spin-polarised, 5 steps) on 16 vCPUs (AMD EPYC).", "r²SCAN+rVV10 single point, 22 runs (spin-polarised): from 53 s (28 atoms, 24 k-points, light settings) to 7.5 min (28 atoms, 40 k-points, light settings) on 4 vCPUs (Intel Xeon), summing to 63 min.", "r²SCAN+rVV10 single point, 2 runs (28 atoms, 150 k-points, spin-polarised): 1.8 to 7.0 min each on 16 vCPUs (Intel Xeon).", "r²SCAN+rVV10 single point with band energies (14 atoms, 240 k-points, bands at 130 k-points, spin-polarised): 2.4 min on 16 vCPUs (Intel Xeon).", "Together these used 8.8 vCPU-hours."]}}